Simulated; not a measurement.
{"formula": "Pb3Bi(PO4)3", "space_group": "Cc", "property": "relaxed structure and ground state", "method": {"name": "r²SCAN", "program": "ABINIT 10.8.3", "in_general": "The crystal is relaxed with density functional theory in ABINIT, a plane-wave PAW code, using r²SCAN, a meta-GGA functional, with spin. DFT starts from a learned potential's guess (PET-MAD or PET-OMat) where that lies near the starting structure, and from the starting structure too where the guess goes far. A few collinear magnetic orders are tried wherever a moment survives, and the relaxation keeps the starting symmetry unless such an order lowers it. All this is at 0 K, for perfectly ordered crystals, without zero-point energy, spin–orbit coupling, a Hubbard U or long-range dispersion forces. ABINIT's PAW files are the JTH set, which was made with PBE.", "caveats": ["Spin–orbit coupling, which is left out, may narrow this gap. In our tests on 266 insulators with bismuth, pooled over methods from PBE and r²SCAN to hybrids and G₀W₀, it took 0.45 eV off the gap in the median, and up to 1.7.", "With this program's PAW files, the formation energies of some oxides, nitrides and fluorides lay 0.04 to 0.07 eV per atom from another program's in tests.", "The real crystal is cubic, with Pb and Bi mixed on one site. This is an ordered model of it."]}, "structure": {"cell": {"a": 10.432, "b": 14.728, "c": 9.02, "beta": 125.26}, "sites": [["Pb", "4a", 0, 0.0044, 0], ["Pb", "4a", 0.0803, 0.4292, 0.8606], ["Pb", "4a", 0.1085, 0.2522, 0.2067], ["Bi", "4a", 0.3319, 0.1682, 0.8555], ["P", "4a", 0.2502, 0.3702, 0.6081], ["P", "4a", 0.3135, 0.0619, 0.4831], ["P", "4a", 0.4453, 0.3099, 0.2258], ["O", "4a", 0.0452, 0.1257, 0.694], ["O", "4a", 0.0791, 0.3447, 0.4474], ["O", "4a", 0.1564, 0.0765, 0.2995], ["O", "4a", 0.2545, 0.4039, 0.7719], ["O", "4a", 0.2695, 0.3338, 0.0999], ["O", "4a", 0.2889, 0.0727, 0.6371], ["O", "4a", 0.3051, 0.4455, 0.5389], ["O", "4a", 0.3519, 0.2836, 0.6605], ["O", "4a", 0.3737, 0.0371, 0.0007], ["O", "4a", 0.4391, 0.1276, 0.5102], ["O", "4a", 0.4683, 0.2114, 0.1842], ["O", "4a", 0.5006, 0.3198, 0.4245]], "relaxed_in": "r²SCAN", "starting_structure": "a calculated one from the Materials Project", "before_relaxation": {"space_group": "Cc", "cell": {"a": 10.587, "b": 14.959, "c": 9.133, "beta": 125.32}, "sites": [["Pb", "4a", 0, 0.0028, 0], ["Pb", "4a", 0.0849, 0.427, 0.8633], ["Pb", "4a", 0.1113, 0.2498, 0.2033], ["Bi", "4a", 0.339, 0.1659, 0.8565], ["P", "4a", 0.2539, 0.3718, 0.611], ["P", "4a", 0.3186, 0.0629, 0.4808], ["P", "4a", 0.4476, 0.31, 0.2259], ["O", "4a", 0.0512, 0.1249, 0.7032], ["O", "4a", 0.0855, 0.3457, 0.4472], ["O", "4a", 0.168, 0.0782, 0.293], ["O", "4a", 0.2547, 0.4061, 0.771], ["O", "4a", 0.2728, 0.3321, 0.095], ["O", "4a", 0.2838, 0.076, 0.6251], ["O", "4a", 0.3099, 0.4476, 0.5456], ["O", "4a", 0.3568, 0.2863, 0.668], ["O", "4a", 0.3775, 0.0361, 0.0036], ["O", "4a", 0.448, 0.1262, 0.515], ["O", "4a", 0.4724, 0.2127, 0.1838], ["O", "4a", 0.4931, 0.3193, 0.42]]}}, "values": {"volume_Å3_per_atom": 14.89, "density_g_per_cm3": 6.55, "formation_energy_eV_per_atom": -2.051, "band_gap_eV": 4.28, "least_direct_gap_eV": 4.32, "magnetic_order": "none"}, "notes_on_the_results": {"notes": ["Relaxed Pb₃Bi(PO₄)₃: space group Cc, 38 atoms in the primitive cell, 14.89 Å³ per atom, 6.55 g/cm³", "Neighbours: Pb1, Pb2 and Pb3 have 6 O at 2.36 to 2.76 Å [more O from 3.28 Å]. Bi has 6 O (3 at 2.22 to 2.24 and 3 at 2.52 to 2.54 Å). P1, P2 and P3 have 4 O at 1.53 to 1.56 Å. O1, O8 and O11 have 1 P at 1.55 Å, 1 Pb at 2.45 to 2.52 Å and 1 Bi at 2.52 to 2.54 Å. O2, O6 and O9 have 1 P at 1.56 Å, 1 Bi at 2.22 to 2.24 Å (P–O–Bi 143 to 146°) and 1 Pb at 2.71 to 2.76 Å. O3, O4 and O10 have 1 P at 1.53 Å and 2 Pb at 2.40 to 2.68 Å. O5, O7 and O12 have 1 P at 1.54 Å and 2 Pb (1 at 2.36 to 2.37 and 1 at 2.66 to 2.68 Å). The shortest Pb–Pb distance is 3.95 Å and Pb–Bi 3.99 Å.", "Formation energy: −2.051 eV per atom, from fcc Pb (space group Fm-3m), rhombohedral Bi (space group R-3m), black P (space group Cmce; measured enthalpies usually start from red P or else from white P, which lies higher) and O₂ molecules.", "Magnetism: no moments survive from a start with parallel spins.", "Band gap (r²SCAN): 4.28 eV, indirect, from the zone-boundary point k = (1, 0, −0.5) to a point near k = (0.06, 0.51, 0.22). The least direct gap is 4.32 eV, at a point near k = (0.92, 0, −0.53). Spin–orbit coupling, which is left out, may narrow this gap. In our tests on 266 insulators with bismuth, pooled over methods from PBE and r²SCAN to hybrids and G₀W₀, it took 0.45 eV off the gap in the median, and up to 1.7. Here k is in the reciprocal axes of the conventional cell."]}, "run_times": {"this_calculation": ["The learned potential PET-MAD, first guess at the structure, which DFT may not use (38 atoms): 12 s on 4 vCPUs (Intel Xeon).", "ABINIT, r²SCAN single point, 2 runs (38 atoms): 14 min (36 k-points) and 16 min (2×2×2 k-mesh, spin-polarised, light settings) on 16 vCPUs (AMD EPYC).", "The learned potential PET-OMat, finite-difference Hessian to precondition DFT's relaxation (38 atoms): 15 s on 4 vCPUs (Intel Xeon).", "ABINIT, r²SCAN relaxation (38 atoms, 2×2×2 k-mesh, 3 steps): 29 min on 16 vCPUs (AMD EPYC).", "ABINIT, r²SCAN single point with band energies (38 atoms, 3×3×3 k-mesh, bands at 147 k-points): 45 min on 16 vCPUs (AMD EPYC).", "Together these used 28 vCPU-hours."]}}